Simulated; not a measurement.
{"formula": "Li3CuNp2Se6", "space_group": "C2/m", "property": "electric field gradients and quadrupole couplings", "method": {"name": "r²SCAN", "program": "dft", "known_error": "In our tests on 74 crystals, none a known magnet or with a U, 83 quadrupole couplings lay typically 10% from the measured ones, but small ones can be far off, and in four salts with nearly degenerate d orbitals Fe's Mössbauer splittings were mostly 1.6 to 3 times too large."}, "notes": ["The gradients are for atoms at rest. Vzz is the tensor's principal value of largest size. A coupling is the size of eQVzz/h, for the isotope's tabulated quadrupole moment Q (Stone, IAEA, INDC(NDS)-0833, 2021). A site's number counts its element's sites in the structure's order.", "Spin–orbit coupling is left out, which can move the gradients at and beside Np. In our tests it moved some heavy elements' by next to nothing, and Bi's in Bi₂Se₃ by over half.", "The gradients are those of the magnetic state, whose order, uneven filling of the orbitals or slight distortion can give a site a gradient or an asymmetry that the structure's symmetry forbids. Where it makes a site's atoms differ, the largest is given. An NQR line leaves out the hyperfine field of that order, which would split it.", "The remaining notes are on the crystal's structure and ground state.", "A partly filled 5f shell has several states in r²SCAN, and a calculation can end in one that is up to 0.1 eV per atom above the lowest, with another gap and another ranking of the magnetic orders.", "The ground state's moments on neptunium are the spins alone, without the orbital moments that spin–orbit coupling brings. The real moments on neptunium, and their order, may be quite different, or they may vanish.", "r²SCAN puts the filled 5f levels of neptunium too high and the empty ones too low, so the real gap may be much wider than r²SCAN's.", "r²SCAN can choose the wrong magnetic order, or give one to a crystal that really has none."], "structure": {"cell": {"a": 6.896, "b": 11.956, "c": 6.861, "beta": 109.52}, "sites": [["Li", "2a", 0, 0, 0], ["Li", "4g", 0, 0.3326, 0], ["Cu", "2d", 0, 0.5, 0.5], ["Np", "4h", 0, 0.1666, 0.5], ["Se", "4i", 0.2549, 0, 0.7493], ["Se", "8j", 0.2469, 0.3359, 0.7493]], "relaxed_in": "r²SCAN", "starting_structure": "a calculated one from the Alexandria database"}, "values": {"sites": {"Li1": {"Vzz_1e21_V_per_m2": -0.016, "asymmetry": 0.18, "isotope": "7Li", "quadrupole_coupling_size_MHz": 0.015, "highest_NQR_line_MHz": 0.008}, "Li2": {"Vzz_1e21_V_per_m2": 0.007, "asymmetry": 0.55, "isotope": "7Li", "quadrupole_coupling_size_MHz": 0.0065, "highest_NQR_line_MHz": 0.0034}, "Cu": {"Vzz_1e21_V_per_m2": 0.84, "asymmetry": 0.03, "Vzz_axis": "at 53° to its shortest bond (to Se)", "isotope": "63Cu", "quadrupole_coupling_size_MHz": 4.47, "highest_NQR_line_MHz": 2.23}, "Np": {"Vzz_1e21_V_per_m2": null}, "Se1": {"Vzz_1e21_V_per_m2": 5.13, "asymmetry": 0.22}, "Se2": {"Vzz_1e21_V_per_m2": 5.18, "asymmetry": 0.24}}}, "ground_state": {"method": "r²SCAN", "program": "dft", "energy_above_hull_meV_per_atom": 59, "magnetic_order": "antiferromagnetic"}, "notes_on_the_results": {"notes": ["In 10²¹ V/m², Vzz comes out as +1.97 (asymmetry 0.05) at Np. That isn't given as a value, since the f shell may be partly filled, and this calculation can't be relied on for which of its orbitals are filled.", "By Löwdin's projections, Cu's d orbitals hold 9.82 electrons, and dxy + dx²−y² − (dxz + dyz)/2 − dz² is +0.02, with z along the axis of Vzz. These counts move charge from anions to cations, so they compare only between sites with like neighbours, and to about 0.03 electron. A positive imbalance makes Vzz more positive, but uneven p orbitals, which aren't counted, often outweigh it."]}, "run_times": {"this_property": ["r²SCAN single point with electric field gradients (24 atoms, 80 k-points, spin-polarised): 7.5 min on 16 vCPUs (Intel Xeon).", "r²SCAN single point (24 atoms, 80 k-points, spin-polarised): 9.1 min on 16 vCPUs (Intel Xeon).", "Together these used 4.4 vCPU-hours."]}}